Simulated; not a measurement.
{"formula": "Mo3Ni2N", "space_group": "P4_132", "property": "electric field gradients and quadrupole couplings", "method": {"name": "r²SCAN", "program": "our DFT code", "known_error": "In our tests on 74 crystals, 83 quadrupole couplings of various elements lay typically 10% from the measured ones, and within 25% four times in five, though small ones can be far off."}, "notes": ["The gradients are for atoms at rest. Vzz is the tensor's principal value of largest size. A coupling is the size of eQVzz/h, for the isotope's tabulated quadrupole moment Q (Stone, IAEA, INDC(NDS)-0833, 2021).", "The gradient at Ni is less sure than the known error says. In our repeats of gradients over 0.3 × 10²¹ V/m² that passed our other checks, our DFT code's and VASP's sizes differed by over a quarter at 17 of 48 sites of Ni and 12 of 44 of Ir, against 4% of all others."], "caution": "Some of these results are doubtful; see the notes after them.", "values": {"sites": {"Mo": {"Vzz_1e21_V_per_m2": 8.62, "asymmetry": 0.86, "isotope": "95Mo", "quadrupole_coupling_size_MHz": 4.59, "highest_NQR_line_MHz": 1.24}, "Ni": {"Vzz_1e21_V_per_m2": 0.37, "asymmetry": 0.0, "isotope": "61Ni", "quadrupole_coupling_size_MHz": 1.46, "highest_NQR_line_MHz": 0.729}, "N": {"Vzz_1e21_V_per_m2": 0.19, "asymmetry": 0.0, "Vzz_axis": "along ⟨111⟩", "isotope": "14N", "quadrupole_coupling_size_MHz": 0.093, "highest_NQR_line_MHz": 0.07}}}, "structure": {"cell": {"a": 6.609}, "sites": [["Mo", "12d", 0.125, 0.2003, 0.4503], ["Ni", "8c", 0.0666, 0.0666, 0.0666], ["N", "4a", 0.375, 0.375, 0.375]], "relaxed_in": "r²SCAN", "starting_structure": "a measured one from the Crystallography Open Database"}, "ground_state": {"method": "r²SCAN", "program": "our DFT code", "energy_above_hull_meV_per_atom": 0, "magnetic_order": "none"}, "notes_on_the_results": {"notes": ["Among the atoms of N, Vzz lies along 4 different directions.", "By Löwdin's projections, N's p orbital along the axis of Vzz holds 1.37 electrons, and the two across it 1.37 each on average. These counts move charge from anions to cations, so they compare only between sites with like neighbours, and to about 0.03 electron. In our tests an imbalance of under 0.2 electron followed the gradient poorly.", "At Mo and Ni, a coarser mesh of k-points may change the gradient by up to a quarter, or by 0.04 × 10²¹ V/m² where it is small.", "Where the asymmetry is near 1, Vzz's sign and axis say little.", "The remaining notes are on the crystal's structure and ground state.", "Learned potentials relaxed some other structures of this formula and put them higher, and DFT didn't calculate them, so one may still be lower."]}, "run_times": {"this_property": ["Our DFT code, r²SCAN single point with electric field gradients, 2 runs (24 atoms): 19 s (500 k-points) and 27 s (686 k-points) on 16 vCPUs (AMD EPYC).", "Our DFT code, r²SCAN single point (24 atoms, 500 k-points): 24 s on 16 vCPUs (AMD EPYC).", "Together these used 19 vCPU-minutes."]}}